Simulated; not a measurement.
{"formula": "CaAsSe3", "space_group": "P1", "property": "orbital make-up of the electronic states", "method": {"name": "r²SCAN+rVV10, with Löwdin's projections of the states", "program": "our DFT code", "known_error": "In our tests on 61 crystals, our DFT code and VASP agreed within 0.05 eV on a centre and 1 point on a share nine times in ten, but another choice of orbitals often changes a share by 10 to 60% of itself, and typically moves a centre by 0.1 eV, or by 0.3 for an early metal's d and 0.7 for a metal's p."}, "notes": ["Our DFT code projects the states on free atoms' orbitals, made orthogonal by Löwdin's method, and our own script averages over energy, so counts and shares are approximate.", "A shell's centre is the mean energy of the middle 80% of its filled states, over all its element's atoms, and its marks are the means around their 10% and 90% points. Its count includes its share of the bonds, so a formally empty shell has one too.", "Energies are from the valence-band top, and states are counted down to −17 eV. A shell may have gaps between its marks, so its centre is a mean and needn't be a level. Weight in a distant band can pull a mark far out, and the centre too.", "The shares of the highest filled and the lowest empty state are means over any states that are degenerate with them. Those within 0.3 eV can differ, since a flatter band nearby can outweigh that state.", "The rest of the states lies in shells that aren't named, such as most elements' outer s, or in no orbital, as between the atoms. Most metals' empty p shells aren't projected on, so their neighbours' counts and shares take in part of that weight.", "The empty d shell of Ca is projected on for the shares, and not for the counts.", "The d shell of Ca is wide enough to take in part of the neighbours' states, so its weight in the filled states can be too high.", "These states are calculated without spin–orbit coupling, which would split Se 4p.", "The remaining notes are on the crystal's structure and ground state.", "The gap in r²SCAN+rVV10 is typically 20 to 30% too narrow, by our tests."], "structure": {"cell": {"a": 5.851, "b": 5.846, "c": 8.294, "alpha": 104.53, "beta": 100.52, "gamma": 99.74}, "sites": [["Ca", "1a", 0, 0, 0], ["Ca", "1a", 0.492, 0.8802, 0.5291], ["As", "1a", 0.4152, 0.4312, 0.9728], ["As", "1a", 0.9693, 0.3947, 0.5522], ["Se", "1a", 0.0335, 0.0254, 0.6094], ["Se", "1a", 0.1648, 0.419, 0.3241], ["Se", "1a", 0.2906, 0.6885, 0.7977], ["Se", "1a", 0.4475, 0.0943, 0.2579], ["Se", "1a", 0.6892, 0.764, 0.1943], ["Se", "1a", 0.7126, 0.2936, 0.8449]], "relaxed_in": "r²SCAN+rVV10", "starting_structure": "a calculated one from the Open Quantum Materials Database"}, "values": {"filled_shells": {"As 4s": {"electrons_per_atom": 1.8, "centre_eV": -10.5, "lower_mark_eV": -14.6, "upper_mark_eV": -3.5}, "As 4p": {"electrons_per_atom": 2.9, "centre_eV": null, "lower_mark_eV": null, "upper_mark_eV": -1.2}, "Se 4p": {"electrons_per_atom": 4.6, "centre_eV": -2.26, "lower_mark_eV": -5.3, "upper_mark_eV": -0.5}}, "shares_within_0.3_eV_of_the_valence_band_top_percent": {"Se 4p": 84, "As 4p": 6, "Ca 3d": 4, "As 4s": 3, "the rest": 4}, "shares_within_0.3_eV_of_the_conduction_band_bottom_percent": {"As 4p": 42, "Se 4p": 35, "Ca 3d": 7, "As 4s": 4, "the rest": 13}, "shares_of_the_highest_filled_state_percent": {"Se 4p": 85, "As 4p": 6, "As 4s": 2, "Ca 3d": 2, "the rest": 4}, "shares_of_the_lowest_empty_state_percent": {"As 4p": 43, "Se 4p": 38, "Ca 3d": 4, "As 4s": 2, "the rest": 13}}, "ground_state": {"method": "r²SCAN+rVV10", "program": "our DFT code", "energy_above_hull_meV_per_atom": 107, "magnetic_order": "none"}, "notes_on_the_results": {"notes": ["Part of As 4p lies far down, among the s bands, which pull its lower mark down to −10.7 eV, and can pull its centre too, which comes out at −4.01 eV, so neither is given as a value.", "The remaining notes are on the crystal's structure and ground state.", "Another structure of this formula, one built by analogy with a form of CaPSe₃, in space group P2_1/c, lies 37 meV per atom below the crystal."]}, "run_times": {"this_property": ["Our DFT code, r²SCAN+rVV10 single point with density of states, 2 runs (10 atoms, 100 k-points, 700-point k-mesh for the density of states): 83 to 96 s each on 16 vCPUs (AMD EPYC).", "Of these, the runs added for the analysis of the shells (methods run: r²SCAN+rVV10) used 22 vCPU-minutes.", "Of these, the runs added for the analysis of the band edges (methods run: r²SCAN+rVV10) used 26 vCPU-minutes.", "A calculation may also rest on runs that weren't added for it."]}}